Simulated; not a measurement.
{"formula": "TlTaOBr4", "space_group": "C2", "property": "refractive index and optical absorption", "method": {"name": "r²SCAN+rVV10 by independent particles, moved to HSE06's gap, without excitons, local fields, phonons or spin–orbit coupling", "program": "dft", "known_error": "In our tests on 54 crystals with direct gaps over 1.2 eV, it missed the refractive index measured below the gap by 3% on average, while Abbe numbers were about a quarter too high, and absorption near the edge was often only half the measured."}, "notes": ["Local fields would lower the index and the absorption most for light polarised perpendicular to its layers. In our tests on four layered semiconductors, that index less the one within the layers was 0.2 to 0.6 too high, so a large birefringence may be half the real one, and a small one many times too small or of the wrong sign. If p, d or f levels of Tl form a band edge, spin–orbit coupling mixes them, which can brighten a weak or forbidden transition, though not one that parity forbids, and can shrink the spread between polarisations.", "The onsets share the error of HSE06's gap. In our tests on 25 oxides of early transition metals to which it gave 2 to 4 eV, HSE06 missed the measured gap, mostly an edge of absorption, by 0.4 eV on average, and was usually too wide.", "In our tests on five halides of Tl or Pb, HSE06's gap with the coupling was 0.4 to 1.0 eV narrower than the measured one.", "Coordinates of k are in the reciprocal axes of the conventional cell.", "The remaining notes are on the crystal's structure and ground state.", "The gap of a halide in r²SCAN+rVV10 is typically 25 to 35% too narrow, by our tests."], "caution": "Some of these results are doubtful; see the notes after them.", "values": {"refractive_index_at_long_wavelengths": 2.31, "electronic_permittivity": 5.32, "refractive_index_at_589_nm": 2.5, "refractive_index_at_589_nm_by_polarisation": {"along b": 2.36, "perpendicular to the bc plane": 2.44, "along c": 2.69}, "birefringence_at_long_wavelengths": 0.201, "birefringence_at_589_nm": 0.336, "abbe_number": null, "onset_of_direct_absorption_at_1_per_μm_eV": 2.6, "onset_above_band_gap_eV": 0.44, "onset_of_direct_absorption_at_10_per_μm_eV": 3.01, "direct_absorption_at_589_nm_per_μm": 0, "efficiency_of_an_ideal_solar_cell_0.5_μm_thick_by_direct_absorption_percent": 8.4}, "structure": {"cell": {"a": 13.166, "b": 3.88, "c": 7.711, "beta": 107.64}, "sites": [["Tl", "2a", 0, 0, 0], ["Ta", "2b", 0, 0.4738, 0.5], ["O", "2b", 0, 0.9977, 0.5], ["Br", "4c", 0.1413, 0.5045, 0.3373], ["Br", "4c", 0.146, 0.504, 0.8059]], "relaxed_in": "r²SCAN+rVV10", "starting_structure": "a calculated one from the Open Quantum Materials Database"}, "ground_state": {"method": "r²SCAN+rVV10", "program": "dft", "energy_above_hull_meV_per_atom": 0, "magnetic_order": "none"}, "notes_on_the_results": {"notes": ["Every transition is moved up by 0.55 eV, which makes the least direct gap 2.58 eV, as in HSE06. The band gap in HSE06 is 2.16 eV, and without phonons nothing is absorbed between the two.", "The transition across r²SCAN+rVV10's least direct gap, at the zone-boundary point k = (0, 0, 0.5), is weak: its Kane energy 2|p|²/m is 0.94 eV, as a mean over polarisations. The first transition at that point whose mean Kane energy is 1 eV or more lies 0.75 eV higher.", "Some polarisation reaches 1 per μm at 2.58 eV, and at 3.03 eV all of them do, a spread of 0.45 eV. The first polarisation lies at 9° from c and the last perpendicular to the bc plane, 82° apart.", "Up to 10 eV, the mean ε₂, smoothed by 0.1 eV, has peaks of 5.7 at 3.6 eV, 8.3 at 6.7 eV and 3.5 at 9.4 eV.", "The mean index rises by 0.2608 from 656 to 486 nm, for an Abbe number of 5.8, which doesn't count, since the crystal absorbs at or near those wavelengths.", "Sunlight (AM1.5G) offers 11.3 mA/cm² above the band gap of 2.16 eV, of which a film 500 nm thick on a mirror, with no reflection at its front, absorbs 4.9 by direct transitions. With only the radiative loss of a perfect absorber with that gap, a film's efficiency would be 8.4%. With so indirect a gap a real film also absorbs with a phonon's help, as silicon does, and could be far more efficient.", "Spin–orbit coupling, which is left out, narrows the least direct gap by 0.12 eV, and may move the onsets by as much."]}, "run_times": {"this_property": ["HSE06 single point with band energies (7 atoms, 60 k-points, bands at 3 k-points): 17 s on 16 vCPUs (AMD EPYC).", "r²SCAN+rVV10 single point with independent-particle optics (7 atoms, 108 k-points, 70 bands, k·p interpolation between the k-points): 33 s on 4 vCPUs (AMD EPYC).", "r²SCAN+rVV10 single point with independent-particle optics (7 atoms, 108 k-points, 1 k-point for the optics, 19 empty bands): 18 s on 4 vCPUs (AMD EPYC).", "Together these used 7.9 vCPU-minutes."]}}